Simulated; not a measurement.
{"formula": "Cu2CdSnS4", "space_group": "I-42m", "property": "vacancy", "of": {"defect": "Cu vacancy", "charge": 0}, "method": {"name": "r²SCAN supercell, relaxed in a fixed cell", "program": "dft", "known_error": "In 25 pure metals the vacancy's energy was 0.3 eV from the measured one on average and up to 1.1 eV off, and five vacancies other than O's in compounds with a gap were 0.2 to 1.1 eV too low; no alloy or metallic compound was checked, and of magnetic compounds only two oxides, whose O vacancies were 0.3 and 0.9 eV too high."}, "notes": ["It is in a supercell of 64 atoms that repeats every 11.2 Å.", "In the compound the chemical potential of Cu is at most its element's, and wherever it is lower, the vacancy costs less by as much.", "This functional tends to spread holes that may really be localised, with a distortion and a deep level, and no starting structure was made to localise a single one.", "Only the neutral defect was calculated, though in a crystal with a gap a charged one may cost less.", "The values leave out spin–orbit coupling.", "The remaining notes are on the crystal's structure and ground state.", "r²SCAN puts Cu's and Ag's filled d levels too high, so such a compound's gap is typically 0.6 to 1.1 eV too narrow, and can close."], "caution": "Some of these results are doubtful; see the notes after them.", "values": {"formation_energy_with_its_atom_put_in_its_element_eV": 0.65, "the_same_with_no_atom_moved_eV": 0.77, "element_as": "fcc Cu (space group Fm-3m)", "change_of_net_moment_muB": null}, "structure": {"cell": {"a": 5.582, "c": 10.882}, "sites": [["Cu", "4d", 0, 0.5, 0.25], ["Cd", "2a", 0, 0, 0], ["Sn", "2b", 0, 0, 0.5], ["S", "8i", 0.2416, 0.2416, 0.3603]], "relaxed_in": "r²SCAN", "starting_structure": "a calculated one from the Materials Project"}, "ground_state": {"method": "r²SCAN", "program": "dft", "energy_above_hull_meV_per_atom": 6, "magnetic_order": "none"}, "notes_on_the_results": {"notes": ["Relaxing moves the nearest atoms: 4 S by 0.02 Å inwards.", "It has no moment in this cell, where both spins share an odd number of electrons equally, though a lone vacancy would have at least one unpaired. The crystal's gap in r²SCAN is 0.29 eV, and the vacancy leaves 1.0 holes in the valence band or near it. Electrons or holes crowd the band of so small a cell, and an estimate of that, 0.10 eV, has been taken off the energy. Even so, the vacancy's energy can lie 0.5 eV from a lone one's.", "A learned potential (PET-OMat) gave DFT its first guess, and found no other low minimum by pushing the atoms around this vacancy. Two further starting structures for DFT had a new bond between two of the vacancy's anions. Those gave no clearly lower form."]}, "run_times": {"this_property": ["The learned potential PET-OMat, relaxations of a supercell with a vacancy (63 atoms, 1 defect position): 62 s on 16 vCPUs (AMD EPYC).", "r²SCAN relaxation in a fixed cell, 4 runs (2×2×2 k-mesh): from 24 s (64 atoms, 4 steps) to 72 s (63 atoms, 9 steps) on 16 vCPUs (AMD EPYC), summing to 3.0 min.", "r²SCAN single point, 8 runs (63 atoms): from 15 s (2×2×2 k-mesh) to 77 s (2×2×2 k-mesh, spin-polarised) on 16 vCPUs, summing to 6.1 min.", "r²SCAN single point (8 atoms, 4×4×4 k-mesh): 6 s on 4 vCPUs (AMD EPYC).", "Together these used 2.7 vCPU-hours.", "Its runs, timed or not, include those on the perfect crystal, but not any shared ones behind its element's energy."]}}